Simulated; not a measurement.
{"formula": "Sr2AuGe", "space_group": "P2_1/m", "property": "orbital make-up of the electronic states", "method": {"name": "r²SCAN, with Löwdin's projections of the states", "program": "our DFT code", "known_error": "In our tests on 61 crystals, our DFT code and VASP agreed within 0.05 eV on a centre and 1 point on a share nine times in ten, but another choice of orbitals often changes a share by 10 to 60% of itself, and typically moves a centre by 0.1 eV, or by 0.3 for an early metal's d and 0.7 for a metal's p."}, "notes": ["Our DFT code projects the states on free atoms' orbitals, made orthogonal by Löwdin's method, and our own script averages over energy, so counts and shares are approximate.", "A shell's centre is the mean energy of the middle 80% of its filled states, over all its element's atoms, and its marks are the means around their 10% and 90% points. Its count includes its share of the bonds, so a formally empty shell has one too.", "Energies are from the Fermi level, and states are counted down to −12 eV, or −17 for Ge 4s and Ge 4p. A shell may have gaps between its marks, so its centre is a mean and needn't be a level. Weight in a distant band can pull a mark far out, and the centre too.", "Densities of states are of both spins, and are converged to about 5%, except beside narrow peaks and in dips. Those at the Fermi level are averaged over about 0.1 eV, so beside a steep edge they take in its tail.", "The rest of the states lies in shells that aren't named, such as most elements' outer s, or in no orbital, as between the atoms. Most metals' empty p shells aren't projected on, so their neighbours' counts and shares take in part of that weight.", "The empty d shell of Sr is projected on for the shares, and not for the counts.", "The d shell of Sr is wide enough to take in part of the neighbours' states, so its weight at the Fermi level can be too high.", "These states are calculated without spin–orbit coupling, which would split Au 5d."], "values": {"filled_shells": {"Au 5d": {"electrons_per_atom": 9.8, "centre_eV": -4.65, "lower_mark_eV": -5.0, "upper_mark_eV": -4.1}, "Ge 4s": {"electrons_per_atom": 1.7, "centre_eV": -8.01, "lower_mark_eV": -8.8, "upper_mark_eV": -3.6}, "Ge 4p": {"electrons_per_atom": 4.0, "centre_eV": -1.61, "lower_mark_eV": -4.7, "upper_mark_eV": -0.4}}, "states_at_the_fermi_level_per_eV_per_atom": 0.54, "mean_states_per_eV_per_atom_in_ranges_from_the_fermi_level": {"−1.5 to 0 eV": 0.61, "−0.3 to 0 eV": 0.44, "0 to 0.3 eV": 0.57, "0 to 1.5 eV": 0.52}, "shares_at_the_fermi_level_percent": {"Sr 4d": 39, "Ge 4p": 36, "Au 5d": 3, "Ge 4s": 1, "the rest": 21}, "states_at_the_fermi_level_per_eV_per_atom_of_its_element": {"Sr 4d": 0.42, "Au 5d": 0.071, "Ge 4s": 0.028, "Ge 4p": 0.77}}, "structure": {"cell": {"a": 6.11, "b": 4.643, "c": 8.789, "beta": 108.77}, "sites": [["Sr", "2e", 0.2064, 0.25, 0.4237], ["Sr", "2e", 0.7142, 0.25, 0.9342], ["Au", "2e", 0.1644, 0.25, 0.7799], ["Ge", "2e", 0.6471, 0.25, 0.2859]], "relaxed_in": "r²SCAN", "starting_structure": "a calculated one from the Alexandria database"}, "ground_state": {"method": "r²SCAN", "program": "our DFT code", "energy_above_hull_meV_per_atom": 58, "magnetic_order": "none"}, "notes_on_the_results": {"notes": ["Within 1.5 eV of the Fermi level the density of states, per eV and atom and averaged over about 0.1 eV, is highest (1.00) at −0.80 eV. It stays above half of that from −1.18 to −0.33 eV. Within 1.5 eV of the Fermi level it is lowest (0.19) at +0.60 eV."]}, "run_times": {"this_property": ["Our DFT code, r²SCAN single point with density of states, 2 runs (8 atoms, 240 k-points, 1,344-point k-mesh for the density of states): 38 to 42 s each on 16 vCPUs (AMD EPYC).", "Of these, the runs added for the analysis of the shells (methods run: r²SCAN) used 11 vCPU-minutes.", "Of these, the runs added for the analysis of the Fermi level (methods run: r²SCAN) used 10 vCPU-minutes.", "A calculation may also rest on runs that weren't added for it."]}}